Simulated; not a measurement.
{"formula": "MgWO4", "space_group": "P2/c", "property": "the elastic constants, and the bulk, shear and Young's moduli", "method": {"name": "small strains, starting from the crystal as relaxed in r²SCAN+D3", "program": "our DFT code", "run_in": "r²SCAN+D3", "as_run": ["Our DFT code strained the relaxed crystal, in r²SCAN+D3."], "in_general": "The cell is strained slightly along each independent direction, its atoms are relaxed, and the elastic constants are read from the stresses, in the ground state's own method and magnetic order. The moduli are Hill's means for a dense polycrystal at 0 K. They say how a perfect crystal gives at first, and nothing of when it yields or breaks. Our DFT code, VASP or ABINIT gives the forces and stresses, and our own scripts fit the constants to them. Outside our DFT code they also relax the atoms, and they correct VASP's stress for its cutoff."}, "notes": ["Our DFT code strained the relaxed crystal, in r²SCAN+D3."], "values": {"bulk_modulus_in_GPa": 154, "shear_modulus_in_GPa": 70, "Young's_modulus_in_GPa": 183}, "structure": {"cell": {"a": 4.668, "b": 5.666, "c": 4.91, "beta": 90.45}, "sites": [["Mg", "2e", 0, 0.1708, 0.25], ["W", "2f", 0.5, 0.683, 0.25], ["O", "4g", 0.2427, 0.1218, 0.5989], ["O", "4g", 0.283, 0.3928, 0.0637]], "relaxed_in": "r²SCAN+D3", "starting_structure": "a measured one from the Crystallography Open Database"}, "notes_on_the_results": {"notes": ["Elastic constants in GPa (atoms relaxed under strains of about 1%, x along a and y in the plane of a and b): C₁₁ = 237, C₁₂ = 107, C₁₃ = 107, C₂₂ = 238, C₂₃ = 96.1, C₃₃ = 304, C₄₄ = 80.0, C₅₅ = 95.8, C₆₆ = 48.1, C₁₅ = 11.4, C₂₅ = −5.4, C₃₅ = 26.7, C₄₆ = −25.4.", "A polycrystal, by Hill's mean: bulk modulus 154 GPa, shear modulus 70.3 GPa, Young's modulus 183 GPa, Poisson's ratio 0.30."]}, "run_times": {"this_calculation": ["Our DFT code, r²SCAN+D3 relaxation in a fixed cell for the elastic constants, 9 runs (12 atoms, 150 k-points): from 7 s (3 steps) to 79 s (7 steps) on 16 vCPUs, summing to 5.1 min."]}}